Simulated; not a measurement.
{"material": "amorphous SiO₂/largely crystalline HfO₂ with an oxide layer of 75% Y and 25% W", "family": "dipole layers between amorphous silica and largely crystalline hafnia", "design": {"dopant": "Y", "codopant": "W", "share": 25}, "added_cations_1e14_per_cm2": {"W": 1.81, "Y": 5.44}, "method": "Learned potentials made this structure. NEP89 quenched the two films, and PET-MAD relaxed them, and then, with every mass set to 25 u, melted the middle of the stack at 5000 K, held it at 3200 K for 4.5 ps, cooled it to 1400 K in 9 ps and then to 100 K, and relaxed it. r²SCAN at 500 eV (PAW, Γ point, dipole correction) then relaxed it for up to 12 steps, towards 0.12 eV/Å. Atoms tagged 0 stayed where the potentials put them, and those tagged 2 moved as one body. The undoped stacks' and crystalline oxides' values were calculated beforehand in the DFT code, with the same PAW files. A threshold shift is the vacuum step of a blank, which is the same stack with a layer of HfO₂, less this stack's.", "check_against_measurements": "This method missed its check: for six elements, differences between mean shifts were 0.32 V off, where 0.25 was allowed and predicting no change gives 0.44. That supports a large change's direction, and not its size. The other quantities are unchecked. No measured shift was compared for W. Measured with Y alone, in other stacks: −0.14 V for 0.1 nm of its oxide, and −0.22 V for 0.7 nm (Zheng et al., IEEE Transactions on Electron Devices, 2022).", "limits": "There is no silicon channel, gate metal or fixed charge, and the layer was put at the interface by hand. The potentials have no explicit long-range electrostatics. PET-MAD's energies favour large dipoles more than r²SCAN's do, so it probably exaggerates differences between layers. The slab's free faces can set its gap. The melt's height is fixed by an assumed volume for each oxide, which the added thickness mostly repeats.", "note": "This is one small glass. Its step scatters from glass to glass by 0.6 to 1.2 V, depending on the layer, so only the mean of many is a prediction. A state's shares are as the DFT code divides it among the atoms, and another division would give other shares.", "zero_of_the_shifts": "The blank only adds HfO₂ to HfO₂, which should shift nothing, yet its vacuum step lies 0.26 ± 0.05 V from that of the stack with no layer, for an unknown cause. So the zero of these shifts is unsure by about that much, and those from the blank were mostly more negative than the measured ones.", "threshold_shift_of_all_cells_V": {"mean": -0.401, "standard_error": 0.072, "cells": 128, "mean_from_the_stack_with_no_layer": -0.137}, "r2SCAN": {"vacuum_step_hafnia_less_silica_eV": -0.869, "slab_gap_eV": 3.24, "highest_filled_state_shares": {"Si": 0.01, "O": 0.95, "Hf": 0.02, "Y": 0.03, "W": 0.0}, "lowest_empty_state_shares": {"Si": 0.01, "O": 0.39, "Hf": 0.06, "Y": 0.01, "W": 0.53}, "threshold_shift_V": -1.044, "largest_force_left_eV_per_angstrom": 0.059, "dopants": {"W": {"effective_coordination_number": 5.04, "oxygen_bond_angstrom": 1.874, "share_of_its_oxygens_on_Si": 0.2, "share_of_its_oxygens_on_Hf": 0.6}, "Y": {"effective_coordination_number": 5.29, "oxygen_bond_angstrom": 2.261, "share_of_its_oxygens_on_Si": 0.46, "share_of_its_oxygens_on_Hf": 0.54}}, "Si_O_Si_bridges": 41, "oxygens_on_one_Si": 13, "O_O_bonds": 0}, "structure_from_the_learned_potentials": {"cell_angstrom": [10.5, 10.5, 30.0], "elements": "Si Si O O O O Si Si O Si Si Si O O Si O O O O O Si Si Si O Si Si O O Si Si O Si O O O O O Si Si O O O O O O O O O O O Si O Si O O O Si O O O Si O O O O O O O O Si Si O O O O O O O O Hf Hf O Hf Hf O O Hf O O Hf Hf O O O Hf O O O O O O O Hf O O Hf Hf Hf Hf O O Hf Hf O O O Hf Hf O O O O O O Hf O O Hf Hf O O O O Hf O O Hf O O O Hf O Hf O O O O O Y O Y O O W Y O O O O O Y O Y Y W O O", "tags": "01010001011101111101010101100000111011110001101110110101101000011001101012222211222222211221121212121111111222211221222111212212121221111122111111111111111111111111111", "positions_angstrom": [[0.085, 1.847, 6.533], [1.078, 8.179, 9.571], [5.733, 1.923, 9.195], [1.442, 2.386, 11.333], [9.48, 2.924, 5.902], [9.494, 8.159, 6.473], [8.336, 3.964, 6.528], [1.152, 8.784, 12.476], [6.788, 7.422, 6.243], [2.839, 3.224, 11.513], [6.84, 2.194, 10.336], [4.496, 0.124, 17.219], [6.843, 3.628, 5.954], [0.948, 7.132, 12.675], [4.838, 7.278, 11.508], [6.852, 4.055, 18.667], [5.756, 5.958, 11.374], [8.417, 7.99, 13.747], [8.656, 5.58, 6.424], [8.299, 8.491, 11.019], [0.212, 9.227, 6.824], [0.382, 3.636, 11.459], [4.4, 2.756, 8.8], [7.295, 4.547, 12.999], [8.275, 7.118, 6.905], [8.736, 7.236, 10.044], [1.546, 8.972, 10.896], [4.267, 8.167, 5.461], [3.259, 9.254, 6.212], [3.869, 7.798, 8.58], [1.657, 8.867, 6.1], [5.261, 3.991, 6.215], [7.182, 2.084, 14.189], [8.307, 5.921, 10.878], [3.455, 6.673, 12.174], [4.216, 2.88, 5.59], [10.449, 8.999, 15.319], [6.506, 0.925, 13.188], [7.074, 5.068, 11.481], [3.673, 3.301, 10.142], [1.594, 2.156, 5.984], [10.28, 0.24, 6.337], [2.362, 7.375, 9.008], [4.664, 7.88, 9.994], [2.288, 9.34, 13.464], [8.092, 7.309, 8.525], [8.326, 1.719, 9.822], [5.471, 1.397, 16.849], [6.894, 3.783, 10.548], [3.715, 9.208, 7.782], [7.183, 3.728, 14.378], [10.178, 9.48, 12.596], [5.203, 6.975, 6.141], [3.571, 2.967, 12.871], [8.313, 3.641, 8.109], [7.659, 10.298, 12.975], [8.611, 9.087, 12.508], [0.012, 2.103, 8.134], [10.352, 7.161, 9.9], [4.516, 6.73, 7.58], [3.172, 1.799, 6.261], [5.078, 5.465, 5.515], [3.427, 1.845, 7.872], [1.828, 4.715, 11.603], [10.05, 3.717, 10.095], [3.462, 0.288, 5.704], [4.916, 3.97, 7.827], [8.448, 3.999, 15.4], [6.322, 1.531, 11.704], [9.313, 2.744, 9.003], [2.118, 6.007, 12.739], [0.502, 9.185, 8.442], [7.974, 9.677, 15.993], [4.385, 4.244, 22.726], [1.908, 2.489, 24.483], [4.717, 5.994, 24.537], [9.967, 2.486, 24.538], [1.908, 5.991, 24.484], [4.155, 0.388, 18.764], [7.256, 5.13, 16.869], [3.274, 9.491, 23.01], [7.157, 9.492, 24.482], [5.862, 7.74, 24.112], [0.61, 4.236, 24.113], [4.384, 0.742, 22.727], [1.857, 7.741, 22.525], [0.61, 7.737, 24.112], [4.334, 7.286, 15.768], [0.998, 2.458, 15.425], [0.613, 0.737, 24.113], [8.525, 9.49, 23.01], [2.119, 1.787, 18.381], [5.793, 9.679, 20.712], [9.637, 0.738, 22.726], [2.043, 4.429, 20.29], [7.107, 7.737, 22.525], [8.218, 5.423, 20.704], [1.908, 9.489, 24.483], [10.375, 0.447, 17.333], [7.159, 5.992, 24.485], [3.969, 7.777, 18.587], [2.99, 9.501, 20.937], [6.328, 4.535, 20.627], [2.843, 2.56, 20.806], [0.996, 6.45, 19.571], [2.486, 7.761, 20.083], [8.929, 3.875, 19.447], [3.273, 5.993, 23.011], [5.86, 0.74, 24.113], [4.716, 9.49, 24.537], [7.155, 2.489, 24.482], [6.743, 8.038, 20.497], [0.134, 6.431, 17.735], [9.968, 5.988, 24.535], [1.857, 4.24, 22.527], [7.78, 0.474, 18.803], [8.524, 2.487, 23.011], [8.524, 5.988, 23.01], [4.714, 2.493, 24.539], [8.515, 9.208, 20.736], [0.165, 0.722, 20.166], [8.91, 5.44, 18.05], [9.635, 4.236, 22.727], [8.166, 2.524, 20.83], [3.274, 2.492, 23.01], [7.107, 0.739, 22.526], [9.735, 6.48, 15.73], [5.859, 4.241, 24.114], [1.239, 9.381, 16.866], [7.104, 4.242, 22.528], [1.729, 7.42, 16.867], [1.857, 0.742, 22.526], [9.635, 7.739, 22.723], [9.594, 9.973, 19.126], [5.508, 2.557, 20.328], [0.388, 3.696, 19.432], [6.678, 0.964, 20.465], [9.08, 2.7, 17.741], [4.386, 7.742, 22.724], [9.967, 9.488, 24.537], [2.122, 0.697, 20.161], [6.741, 7.96, 18.496], [0.595, 2.525, 17.4], [5.662, 6.325, 20.589], [3.181, 4.582, 18.719], [3.569, 3.32, 16.302], [10.11, 3.887, 12.791], [9.738, 8.335, 17.711], [7.747, 1.209, 16.73], [5.356, 9.363, 16.657], [3.121, 5.407, 16.44], [1.399, 9.296, 18.929], [2.123, 5.36, 14.214], [5.322, 7.564, 17.397], [4.232, 2.729, 18.377], [7.228, 7.079, 16.221], [5.329, 5.726, 17.471], [0.939, 4.677, 16.912], [5.132, 0.502, 13.922], [6.052, 4.267, 15.38], [3.155, 1.988, 14.796], [5.362, 8.347, 12.553], [4.285, 8.972, 14.273], [0.064, 4.503, 14.817], [8.841, 8.15, 15.543], [3.092, 6.049, 20.967], [3.088, 10.441, 16.267]]}, "structure_after_r2SCAN": {"cell_angstrom": [10.5, 10.5, 30.0], "elements": "Si Si O O O O Si Si O Si Si Si O O Si O O O O O Si Si Si O Si Si O O Si Si O Si O O O O O Si Si O O O O O O O O O O O Si O Si O O O Si O O O Si O O O O O O O O Si Si O O O O O O O O Hf Hf O Hf Hf O O Hf O O Hf Hf O O O Hf O O O O O O O Hf O O Hf Hf Hf Hf O O Hf Hf O O O Hf Hf O O O O O O Hf O O Hf Hf O O O O Hf O O Hf O O O Hf O Hf O O O O O Y O Y O O W Y O O O O O Y O Y Y W O O", "tags": "01010001011101111101010101100000111011110001101110110101101000011001101012222211222222211221121212121111111222211221222111212212121221111122111111111111111111111111111", "positions_angstrom": [[0.085, 1.847, 6.533], [1.09, 8.192, 9.567], [5.733, 1.923, 9.195], [1.451, 2.42, 11.283], [9.48, 2.924, 5.902], [9.494, 8.159, 6.473], [8.336, 3.964, 6.528], [1.176, 8.835, 12.436], [6.788, 7.422, 6.243], [2.839, 3.27, 11.457], [6.857, 2.212, 10.304], [4.609, 0.057, 17.024], [6.843, 3.628, 5.954], [0.982, 7.182, 12.614], [4.885, 7.282, 11.448], [7.009, 3.986, 18.463], [5.76, 5.943, 11.289], [8.477, 7.96, 13.616], [8.656, 5.58, 6.424], [8.323, 8.523, 10.945], [0.212, 9.227, 6.824], [0.392, 3.67, 11.386], [4.4, 2.756, 8.8], [7.29, 4.51, 12.905], [8.275, 7.118, 6.905], [8.762, 7.242, 10.023], [1.587, 9.018, 10.86], [4.267, 8.167, 5.461], [3.259, 9.254, 6.212], [3.869, 7.798, 8.58], [1.657, 8.867, 6.1], [5.261, 3.991, 6.215], [7.214, 2.043, 14.114], [8.331, 5.936, 10.862], [3.479, 6.716, 12.098], [4.216, 2.88, 5.59], [10.544, 8.933, 15.11], [6.524, 0.903, 13.115], [7.088, 5.07, 11.408], [3.665, 3.361, 10.094], [1.594, 2.156, 5.984], [10.28, 0.24, 6.337], [2.362, 7.375, 9.008], [4.694, 7.916, 9.96], [2.314, 9.395, 13.423], [8.092, 7.309, 8.525], [8.345, 1.714, 9.825], [5.615, 1.315, 16.71], [6.918, 3.803, 10.456], [3.715, 9.208, 7.782], [7.207, 3.69, 14.274], [10.203, 9.538, 12.505], [5.203, 6.975, 6.141], [3.598, 3.0, 12.79], [8.313, 3.641, 8.109], [7.682, 10.296, 12.892], [8.648, 9.099, 12.432], [0.012, 2.103, 8.134], [10.378, 7.162, 9.898], [4.516, 6.73, 7.58], [3.172, 1.799, 6.261], [5.078, 5.465, 5.515], [3.427, 1.845, 7.872], [1.826, 4.758, 11.518], [10.067, 3.762, 10.027], [3.462, 0.288, 5.704], [4.916, 3.97, 7.827], [8.501, 3.954, 15.25], [6.327, 1.564, 11.666], [9.313, 2.744, 9.003], [2.139, 6.051, 12.649], [0.502, 9.185, 8.442], [8.089, 9.645, 15.83], [4.596, 4.18, 22.471], [2.119, 2.425, 24.229], [4.928, 5.93, 24.283], [10.178, 2.423, 24.284], [2.119, 5.927, 24.23], [4.242, 0.294, 18.568], [7.377, 5.086, 16.718], [3.485, 9.427, 22.756], [7.368, 9.428, 24.228], [6.073, 7.676, 23.858], [0.822, 4.172, 23.858], [4.596, 0.678, 22.472], [2.068, 7.678, 22.27], [0.821, 7.673, 23.857], [4.467, 7.162, 15.569], [1.042, 2.405, 15.214], [0.824, 0.673, 23.859], [8.736, 9.426, 22.756], [2.262, 1.711, 18.156], [5.982, 9.62, 20.487], [9.848, 0.674, 22.471], [2.19, 4.378, 20.06], [7.318, 7.673, 22.27], [8.386, 5.39, 20.476], [2.119, 9.425, 24.229], [10.505, 0.393, 17.115], [7.37, 5.928, 24.23], [4.056, 7.726, 18.376], [3.161, 9.429, 20.695], [6.487, 4.485, 20.41], [3.026, 2.502, 20.539], [1.116, 6.354, 19.375], [2.589, 7.699, 19.897], [9.093, 3.819, 19.235], [3.485, 5.929, 22.756], [6.071, 0.676, 23.858], [4.927, 9.426, 24.283], [7.366, 2.425, 24.228], [6.922, 7.98, 20.265], [0.278, 6.374, 17.532], [10.179, 5.924, 24.281], [2.068, 4.176, 22.273], [7.948, 0.435, 18.59], [8.735, 2.423, 22.757], [8.736, 5.924, 22.756], [4.925, 2.43, 24.284], [8.702, 9.147, 20.505], [0.333, 0.674, 19.932], [9.048, 5.4, 17.86], [9.846, 4.172, 22.472], [8.348, 2.462, 20.597], [3.485, 2.428, 22.756], [7.318, 0.675, 22.272], [9.836, 6.424, 15.547], [6.07, 4.177, 23.859], [1.345, 9.314, 16.633], [7.316, 4.178, 22.273], [1.843, 7.364, 16.637], [2.068, 0.678, 22.271], [9.846, 7.675, 22.469], [9.761, 9.928, 18.904], [5.676, 2.491, 20.112], [0.543, 3.613, 19.215], [6.856, 0.91, 20.242], [9.232, 2.67, 17.526], [4.597, 7.678, 22.469], [10.178, 9.424, 24.283], [2.294, 0.624, 19.925], [6.844, 7.955, 18.271], [0.739, 2.459, 17.207], [5.832, 6.272, 20.362], [3.31, 4.51, 18.478], [3.635, 3.19, 16.102], [10.089, 3.891, 12.695], [9.851, 8.274, 17.484], [7.886, 1.193, 16.538], [5.421, 9.287, 16.419], [3.252, 5.293, 16.23], [1.496, 9.211, 18.712], [2.165, 5.351, 14.088], [5.417, 7.498, 17.207], [4.364, 2.652, 18.187], [7.328, 7.029, 16.042], [5.459, 5.678, 17.354], [1.068, 4.618, 16.73], [5.139, 0.472, 13.811], [6.094, 4.235, 15.283], [3.156, 1.87, 14.604], [5.446, 8.335, 12.484], [4.329, 8.916, 14.181], [0.12, 4.453, 14.698], [8.934, 8.1, 15.414], [3.268, 5.986, 20.713], [3.191, 10.386, 16.082]]}, "run_times": ["melt and quench of 2 cells with the learned potential PET-MAD, 64 runs (167 atoms): 2,083 to 6,681 s each on 4 vCPUs (AMD EPYC, Intel Xeon).", "r²SCAN relaxation, 128 runs (167 atoms): 107 to 625 s each on 16 vCPUs (AMD EPYC, Intel Xeon).", "HSE06 single point, 4 runs (167 atoms): 434 to 575 s each on 16 vCPUs (AMD EPYC)."]}